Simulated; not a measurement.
{"formula": "C6H8N4O4", "space_group": "Cc", "property": "orbital make-up of the electronic states", "method": {"name": "r²SCAN+rVV10, with Löwdin's projections of the states", "program": "our DFT code", "known_error": "In our tests on 61 crystals, our DFT code and VASP agreed within 0.05 eV on a centre and 1 point on a share nine times in ten, but another choice of orbitals often changes a share by 10 to 60% of itself, and typically moves a centre by 0.1 eV, or by 0.3 for an early metal's d and 0.7 for a metal's p."}, "notes": ["Our DFT code projects the states on free atoms' orbitals, made orthogonal by Löwdin's method, and our own script averages over energy, so counts and shares are approximate.", "A shell's centre is the mean energy of the middle 80% of its filled states, over all its element's atoms, and its marks are the means around their 10% and 90% points. Its count includes its share of the bonds, so a formally empty shell has one too.", "Energies are from the valence-band top, and states are counted down to −12 eV. A shell may have gaps between its marks, so its centre is a mean and needn't be a level. Weight in a distant band can pull a mark far out, and the centre too.", "The shares of the highest filled and the lowest empty state are means over any states that are degenerate with them. Those within 0.3 eV can differ, since a flatter band nearby can outweigh that state.", "The rest of the states lies in shells that aren't named, such as most elements' outer s, or in no orbital, as between the atoms.", "The remaining notes are on the crystal's structure and ground state.", "In a crystal of molecules, the gap in r²SCAN+rVV10 was typically 35 to 45% narrower than by G₀W₀ in our tests."], "caution": "Some of these results are doubtful; see the notes after them.", "values": {"filled_shells": {"C 2p": {"electrons_per_atom": 2.5, "centre_eV": -5.36, "lower_mark_eV": -9.4, "upper_mark_eV": -1.9}, "H 1s": {"electrons_per_atom": 0.6, "centre_eV": -6.78, "lower_mark_eV": -10.1, "upper_mark_eV": -3.6}, "O 2p": {"electrons_per_atom": 4.5, "centre_eV": -2.99, "lower_mark_eV": -8.0, "upper_mark_eV": -0.5}, "N 2p": {"electrons_per_atom": 3.1, "centre_eV": -6.04, "lower_mark_eV": -9.6, "upper_mark_eV": -1.1}}, "shares_within_0.3_eV_of_the_valence_band_top_percent": {"O 2p": 93, "N 2p": 5, "C 2p": 1, "the rest": 1}, "shares_within_0.3_eV_of_the_conduction_band_bottom_percent": {"C 2p": 66, "N 2p": 24, "O 2p": 6, "H 1s": 1, "the rest": 3}, "shares_of_the_highest_filled_state_percent": {"O 2p": 97, "N 2p": 2}, "shares_of_the_lowest_empty_state_percent": {"C 2p": 63, "N 2p": 27, "O 2p": 5, "H 1s": 1, "the rest": 3}}, "structure": {"cell": {"a": 6.228, "b": 15.57, "c": 7.908, "beta": 94.8}, "sites": [["C", "4a", 0, 0.0085, 0], ["C", "4a", 0.0303, 0.0801, 0.4947], ["C", "4a", 0.1499, 0.0625, 0.9325], ["C", "4a", 0.2054, 0.1125, 0.4203], ["C", "4a", 0.3108, 0.4592, 0.5878], ["C", "4a", 0.3212, 0.0266, 0.8581], ["H", "4a", -0.0017, 0.3084, 0.5618], ["H", "4a", 0.1375, 0.1319, 0.9361], ["H", "4a", 0.1673, 0.2915, 0.728], ["H", "4a", 0.2434, 0.1801, 0.4127], ["H", "4a", 0.3197, 0.3413, 0.4661], ["H", "4a", 0.4413, 0.064, 0.8005], ["H", "4a", 0.4193, 0.3767, 0.05], ["H", "4a", 0.4666, 0.0863, 0.2861], ["O", "4a", 0.1067, 0.2744, 0.0264], ["O", "4a", 0.2139, 0.4925, 0.1784], ["O", "4a", 0.3164, 0.291, 0.2566], ["O", "4a", 0.4687, 0.2085, 0.7682], ["N", "4a", 0.1002, 0.3385, 0.6507], ["N", "4a", 0.1293, 0.286, 0.1827], ["N", "4a", 0.2669, 0.3755, 0.5656], ["N", "4a", 0.3439, 0.0589, 0.3531]], "relaxed_in": "r²SCAN+rVV10", "starting_structure": "a measured one from the Crystallography Open Database"}, "ground_state": {"method": "r²SCAN+rVV10", "program": "our DFT code", "energy_above_hull_meV_per_atom": 383, "magnetic_order": "none"}, "notes_on_the_results": {"notes": ["What a shell has below the lowest energy that is counted, as in the 2s bands of N, O and F, is left out, so its count can be short. That limit may run through a band here, so the marks and centres of H 1s may depend on it.", "The remaining notes are on the crystal's structure and ground state.", "Its volume ends 6% smaller than in the measured structure from which it began. The calculation leaves out thermal and zero-point expansion.", "Another structure of this formula, a measured one (COD 2100163) in space group C2/c, made of separate C₃H₄O₂N₂ molecules, lies 289 meV per atom below the crystal."]}, "run_times": {"this_property": ["Our DFT code, r²SCAN+rVV10 single point with density of states (44 atoms, 100 k-points, 700-point k-mesh for the density of states): 3.6 min on 16 vCPUs (Intel Xeon)."]}}